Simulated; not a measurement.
{"formula": "Be2TeSe", "space_group": "P-4m2", "property": "lattice thermal conductivity", "of": {"temperature_K": 600}, "method": {"name": "the phonons' Boltzmann equation with three-phonon, four-phonon and isotope scattering, and wave-like tunnelling between branches, on forces from r²SCAN", "program": "The DFT code, phono3py 4.13 and FourPhonon 1.3, with our own scripts for the force constants", "known_error": "In our test of r²SCAN near 300 K on 44 crystals that are bonded in three dimensions, it lay typically 13% above single crystals' measured values and 50% above polycrystals', and one in ten was off by a factor of 2."}, "notes": ["Te and Se are ordered here on sites with like surroundings, over which a real sample may mix them at random. The conductivity is the ordered model's. Scattering by disorder is left out, so the disordered alloy's may be several times lower, above all where it mixes unlike masses.", "The conductivity is a mean over directions, for the perfect lattice as it is at 0 K, whether or not that survives to this temperature.", "The force constants were fitted to the forces in 128 randomly displaced supercells, with Born charges found by perturbation theory with r²SCAN.", "The strongest bonds set the cubic forces' share, which says little of a loosely held atom.", "The carriers' medians are weighted by the heat that each mode carries, and that of the free path needn't be the product of the other two. These medians follow whichever modes still carry the heat, so more scattering can raise them.", "Branches are counted from the lowest at each wavevector.", "The phonons' mesh has 3,757 wavevectors, and a listed mode's share of the heat is that of all its equivalent wavevectors together. The modes nearest Γ also stand for the longer waves that the mesh misses, so their shares, and those of the lowest frequencies, depend on the mesh.", "The grains' walls are taken to scatter every phonon. The values by axis within one grain have the bulk crystal's tunnelling.", "Wavevectors q are in the reciprocal axes of the conventional cell.", "The values leave out spin–orbit coupling.", "The remaining notes are on the crystal's structure and ground state.", "The gap in r²SCAN is typically 20 to 30% too narrow, by our tests.", "With spin–orbit coupling a gap in r²SCAN is usually too narrow, so it needn't be nearer the real one than the gap without."], "values": {"conductivity_W_per_m_K": 21, "conductivity_by_axis_W_per_m_K": {"a": 23, "b": 23, "c": 17}, "isotopically_pure_conductivity_W_per_m_K": 24, "conductivity_in_100_nm_grains_W_per_m_K": 12, "conductivity_by_axis_within_one_100_nm_grain_W_per_m_K": {"a": 13, "b": 13, "c": 9.8}, "frequency_below_which_heat_is_carried_in_100_nm_grains_cm-1": {"50%": 101, "90%": 158}, "percent_of_heat_by_the_lowest_three_branches_in_100_nm_grains": 66, "lattice_thermal_diffusivity_mm2_per_s": 11, "isochoric_heat_capacity_MJ_per_m3_K": 1.97, "heat_carriers": {"median_free_path_nm": 49, "median_speed_km_per_s": 2.5, "median_lifetime_ps": 19, "percent_of_heat_capacity_that_carries_half_the_heat": 4.2}, "frequency_below_which_heat_is_carried_cm-1": {"50%": 82, "90%": 148}, "percent_of_heat_by_frequency_cm-1": {"0 to 20": 4, "20 to 40": 17, "40 to 60": 12, "60 to 80": 15, "80 to 100": 15, "100 to 120": 14, "120 to 140": 10, "140 to 160": 7, "160 to 180": 4, "over 180": 2}, "percent_of_heat_by_branch": {"1": 31, "2": 22, "3": 23, "4": 13, "5": 8, "6": 2, "7 to 12": 1}, "modes_that_carry_the_most_heat": [{"branch": 1, "at": "q = (1/17, 0, 0)", "equivalent_wavevectors": 4, "frequency_cm-1": 14, "speed_km_per_s": 2.7, "lifetime_ps": 730, "percent_of_heat": 2.7}, {"branch": 3, "at": "q = (0, 0, 1/13)", "equivalent_wavevectors": 2, "frequency_cm-1": 23, "speed_km_per_s": 4.9, "lifetime_ps": 360, "percent_of_heat": 2.0}, {"branch": 3, "at": "q = (1/17, 1/17, 0)", "equivalent_wavevectors": 4, "frequency_cm-1": 35, "speed_km_per_s": 4.8, "lifetime_ps": 200, "percent_of_heat": 2.0}, {"branch": 1, "at": "q = (1/17, 1/17, 1/13)", "equivalent_wavevectors": 8, "frequency_cm-1": 25, "speed_km_per_s": 3.0, "lifetime_ps": 250, "percent_of_heat": 1.7}, {"branch": 1, "at": "q = (1/17, 0, 1/13)", "equivalent_wavevectors": 8, "frequency_cm-1": 21, "speed_km_per_s": 2.9, "lifetime_ps": 200, "percent_of_heat": 1.5}, {"branch": 3, "at": "q = (1/17, 0, 0)", "equivalent_wavevectors": 4, "frequency_cm-1": 28, "speed_km_per_s": 5.3, "lifetime_ps": 98, "percent_of_heat": 1.5}, {"branch": 3, "at": "q = (1/17, 0, 1/13)", "equivalent_wavevectors": 8, "frequency_cm-1": 39, "speed_km_per_s": 5.5, "lifetime_ps": 44, "percent_of_heat": 1.1}, {"branch": 2, "at": "q = (1/17, 0, 1/13)", "equivalent_wavevectors": 8, "frequency_cm-1": 22, "speed_km_per_s": 3.1, "lifetime_ps": 120, "percent_of_heat": 1.0}], "heat_capacity_weighted_anharmonic_linewidth_percent_of_frequency": 1.0, "cubic_forces_at_classical_thermal_displacements_percent_of_harmonic": 23, "four_phonon_percent_of_heat_carrying_phonons_scattering": 15, "tunnelling_percent_of_conductivity": 0}, "structure": {"cell": {"a": 3.834, "c": 5.407}, "sites": [["Be", "2g", 0, 0.5, 0.2705], ["Te", "1a", 0, 0, 0], ["Se", "1c", 0.5, 0.5, 0.5]], "relaxed_in": "r²SCAN", "starting_structure": "a calculated one from the Open Quantum Materials Database"}, "ground_state": {"method": "r²SCAN", "program": "dft", "energy_above_hull_meV_per_atom": 42, "magnetic_order": "none"}, "notes_on_the_results": {"notes": ["The conductivity would be 22% higher without four-phonon scattering, and 4% lower in the relaxation-time approximation.", "Our own correction for the longest sound waves, which phono3py's mesh samples poorly, gives 6% of the conductivity.", "By the fitted force constants, the lowest optical mode at Γ is 122 cm⁻¹, moving the atoms mostly perpendicular to c, with 55% of its kinetic energy on Se and 38% on Te; and the lowest mode of the waves that double the cell, at R, is 75 cm⁻¹, moving the atoms mostly perpendicular to c, with 95% of its kinetic energy on Te.", "A separate calculation of its harmonic spectrum, by frozen waves, found no imaginary mode at its own wavevectors."]}, "run_times": {"this_property": ["Drawing of randomly displaced supercells: 1 s on 4 vCPUs (Intel Xeon).", "r²SCAN single point, 124 runs: from 10 s (16 atoms, 18 k-points) to 27 s (32 atoms, 12 k-points) on 4 vCPUs (AMD EPYC), summing to 37 min.", "r²SCAN single point, 8 runs: from 8 s (28 atoms, 20 k-points) to 17 s (32 atoms, 3×3×3 k-mesh) on 16 vCPUs (AMD EPYC), summing to 1.7 min.", "r²SCAN DFPT permittivity and Born charges with their ground state (4 atoms, 245 k-points, further k-points of its own for the field's response): 19 s on 4 vCPUs (AMD EPYC).", "phono3py and FourPhonon, phonon Boltzmann transport with three-phonon scattering and randomly sampled four-phonon processes, after a fit of force constants to given forces (4 atoms, 3,757 three-phonon q-points): 2.5 min on 16 vCPUs (AMD EPYC).", "Together these used 3.6 vCPU-hours."]}}